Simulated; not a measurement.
{"formula": "ThOTe", "space_group": "P4/nmm", "property": "effective masses", "method": {"name": "r²SCAN without spin–orbit coupling or phonons, as the bare bands' conductivity masses, averaged over each edge's carriers at 300 K", "program": "The DFT code and BoltzTraP2 26.3.1", "known_error": "We have no test on the bands of thorium, whose masses depend strongly on the functional."}, "notes": ["A carrier's mass is the harmonic mean over directions.", "The distance to the next band is the least at one k-point, among the states within 0.1 eV of the edge.", "In reality an actinide's 5f bands are much changed by spin–orbit coupling and by correlation, which are left out, so the figures for any edge that is made of them are only a rough guide.", "The remaining notes are on the crystal's structure and ground state.", "With spin–orbit coupling a gap in r²SCAN is usually too narrow, so it needn't be nearer the real one than the gap without."], "caution": "The crystal's structure or ground state is in some doubt; see the notes after the results.", "structure": {"origin_choice": 2, "cell": {"a": 4.041, "c": 8.969}, "sites": [["Th", "2c", 0.25, 0.25, 0.1466], ["O", "2a", 0.75, 0.25, 0], ["Te", "2c", 0.25, 0.25, 0.6724]], "relaxed_in": "r²SCAN", "starting_structure": "a measured one from the Crystallography Open Database"}, "values": {"electron_mass_mₑ": 0.49, "electron_masses_by_direction_mₑ": {"in the ab plane": 0.34, "along c": 9.2}, "electron_density_of_states_mass_mₑ": 0.84, "effective_density_of_conduction_states_at_300_K_per_cm3": 1.9e+19, "conduction_bottom_at": "Γ", "distance_to_the_next_conduction_band_eV": 0.5, "hole_mass_mₑ": 0.44, "hole_masses_by_direction_mₑ": {"in the ab plane": 0.33, "along c": 1.2}, "hole_density_of_states_mass_mₑ": 1.1, "effective_density_of_valence_states_at_300_K_per_cm3": 2.7e+19, "valence_top_at": "Γ", "distance_to_the_next_valence_band_eV": 0.0}, "ground_state": {"method": "r²SCAN", "program": "dft", "energy_above_hull_meV_per_atom": 0, "magnetic_order": "none"}, "notes_on_the_results": {"notes": ["Two bands meet at the valence top.", "The remaining notes are on the crystal's structure and ground state.", "The crystal's relaxation moved far from the starting structure.", "Its volume ends 14% larger and its cell's c ends 19% longer than in the measured structure from which it began, which is beyond the usual error.", "At its size, the gap in r²SCAN is typically 20 to 40% too narrow, by our tests, and can be under half the real one."]}, "run_times": {"this_property": ["r²SCAN single point with band energies, 5 runs (6 atoms, 64 k-points): from 4 s (bands at 1 k-point) to 17 s (bands at 250 k-points) on 4 vCPUs (AMD EPYC), summing to 49 s.", "r²SCAN single point with band energies, 2 runs (6 atoms, 64 k-points, bands at 320 k-points): 8 s each on 16 vCPUs (AMD EPYC).", "BoltzTraP2, band interpolation and Boltzmann transport (6 atoms, 5 bands, 506 irreducible k-points): 19 s on 4 vCPUs (AMD EPYC).", "Together these used 8.8 vCPU-minutes."]}}